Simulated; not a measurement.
{"formula": "Tl2GaCrF6", "space_group": "Pmmn", "property": "Bader charges", "method": {"name": "r²SCAN+U (U = 1 eV on Cr), with Bader's analysis of the density", "program": "our DFT code", "known_error": "In our tests on over 100 crystals, our DFT code's and VASP's mean charges of an element differed by 0.01 e in the median, and by about 0.3 e at most, in perchlorates, where our DFT code's match a calculation with all the electrons."}, "notes": ["A Bader charge is not an oxidation state: in a salt it's usually smaller, and in an alloy it also counts how the atoms share the space.", "Our own script averages the atoms' charges, and gives any maximum of the density on a bond between two like atoms of a non-metal or metalloid to those atoms.", "The values leave out spin–orbit coupling.", "The remaining notes are on the crystal's structure and ground state.", "In our tests on five chlorides and bromides, the gap in r²SCAN with a U was up to 1.5 eV too narrow. We have tested no fluoride, whose gap may be several eV too narrow.", "With spin–orbit coupling a gap in r²SCAN+U is usually too narrow, so it needn't be nearer the real one than the gap without.", "r²SCAN+U can choose the wrong magnetic order, or give one to a crystal that really has none."], "caution": "The crystal's structure or ground state is in some doubt; see the notes after the results.", "structure": {"origin_choice": 2, "cell": {"a": 5.844, "b": 8.513, "c": 6.888}, "sites": [["Tl", "4e", 0.25, 0.0059, 0.2219], ["Ga", "2a", 0.25, 0.25, 0.7378], ["Cr", "2b", 0.25, 0.75, 0.6648], ["F", "4e", 0.25, 0.5252, 0.653], ["F", "4f", 0.5199, 0.25, 0.143], ["F", "4f", 0.5049, 0.25, 0.5284]], "relaxed_in": "r²SCAN+U (U = 1 eV on Cr)", "starting_structure": "a calculated one from the Alexandria database"}, "values": {"mean_charges_e": {"Tl": 0.86, "Ga": 0.93, "Cr": 2.03, "F": -0.78}, "mean_basin_volumes_Å3": {"Tl": 29.8, "Ga": 20.6, "Cr": 7.5, "F": 14.0}}, "ground_state": {"method": "r²SCAN+U", "program": "our DFT code", "energy_above_hull_meV_per_atom": 79, "magnetic_order": "ferromagnetic", "kind_of_order_is_decided_in_this_method": false}, "notes_on_the_results": {"notes": ["The remaining notes are on the crystal's structure and ground state.", "The crystal's relaxation moved far from the starting structure.", "The magnetic order is undecided, since the lowest states are too close to rank with confidence.", "The gap depends on the order: in r²SCAN+U and on the same k-points, another state, with opposed spins and no net moment, has a gap that is 0.11 eV wider."]}, "run_times": {"this_property": ["Our DFT code, r²SCAN+U single point with Bader charges (20 atoms, 120 k-points, spin-polarised): 37 s on 16 vCPUs (Intel Xeon)."]}}